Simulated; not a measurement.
{"formula": "YBi2WO8", "space_group": "Cmmm", "property": "orbital make-up of the electronic states", "method": {"name": "r²SCAN, with Löwdin's projections of the states", "program": "our DFT code", "known_error": "In our tests on 61 crystals, our DFT code and VASP agreed within 0.05 eV on a centre and 1 point on a share nine times in ten, but another choice of orbitals often changes a share by 10 to 60% of itself, and typically moves a centre by 0.1 eV, or by 0.3 for an early metal's d and 0.7 for a metal's p."}, "notes": ["Our DFT code projects the states on free atoms' orbitals, made orthogonal by Löwdin's method, and our own script averages over energy, so counts and shares are approximate.", "A shell's centre is the mean energy of the middle 80% of its filled states, over all its element's atoms, and its marks are the means around their 10% and 90% points. Its count includes its share of the bonds, so a formally empty shell has one too.", "What a shell has below the lowest energy that is counted, as in the 2s bands of N, O and F, is left out, so its count can be short.", "Energies are from the Fermi level, and states are counted down to −12 eV, or −17 for Bi 6s. A shell may have gaps between its marks, so its centre is a mean and needn't be a level. Weight in a distant band can pull a mark far out, and the centre too.", "Densities of states are of both spins, and are converged to about 5%, except beside narrow peaks and in dips. Those at the Fermi level are averaged over about 0.1 eV, so beside a steep edge they take in its tail.", "The rest of the states lies in shells that aren't named, such as most elements' outer s, or in no orbital, as between the atoms. Most metals' empty p shells aren't projected on, so their neighbours' counts and shares take in part of that weight.", "The d shell of Y is wide enough to take in part of the neighbours' states, so its weight in the filled states and at the Fermi level can be too high.", "These states are calculated without spin–orbit coupling, which would split Bi 6p and W 5d."], "values": {"filled_shells": {"Y 4d": {"electrons_per_atom": 1.1, "centre_eV": -3.7, "lower_mark_eV": -6.0, "upper_mark_eV": -2.1}, "Bi 6s": {"electrons_per_atom": 1.6, "centre_eV": -8.46, "lower_mark_eV": -10.5, "upper_mark_eV": -0.5}, "Bi 6p": {"electrons_per_atom": 1.2, "centre_eV": -4.73, "lower_mark_eV": -6.2, "upper_mark_eV": -2.7}, "W 5d": {"electrons_per_atom": 3.0, "centre_eV": -5.15, "lower_mark_eV": -6.3, "upper_mark_eV": -3.1}, "O 2p": {"electrons_per_atom": 4.9, "centre_eV": -3.29, "lower_mark_eV": -5.9, "upper_mark_eV": -1.5}}, "states_at_the_fermi_level_per_eV_per_atom": 0.29, "mean_states_per_eV_per_atom_in_ranges_from_the_fermi_level": {"−1.5 to 0 eV": 0.24, "−0.3 to 0 eV": 0.24, "0 to 0.3 eV": 0.27, "0 to 1.5 eV": 0.055}, "shares_at_the_fermi_level_percent": {"O 2p": 68, "Bi 6s": 22, "W 5d": 4, "Bi 6p": 2, "Y 4d": 1, "the rest": 3}, "states_at_the_fermi_level_per_eV_per_atom_of_its_element": {"Y 4d": 0.041, "Bi 6s": 0.38, "Bi 6p": 0.035, "W 5d": 0.13, "O 2p": 0.3}}, "structure": {"cell": {"a": 7.175, "b": 7.209, "c": 6.746}, "sites": [["Y", "2a", 0, 0, 0], ["Bi", "4l", 0, 0.5, 0.2543], ["W", "2d", 0, 0, 0.5], ["O", "4i", 0, 0.3106, 0], ["O", "4j", 0, 0.2642, 0.5], ["O", "8o", 0.1793, 0, 0.2845]], "relaxed_in": "r²SCAN", "starting_structure": "a calculated one from the Alexandria database"}, "ground_state": {"method": "r²SCAN", "program": "our DFT code", "energy_above_hull_meV_per_atom": 144, "magnetic_order": "none"}, "notes_on_the_results": {"notes": ["Within 1.5 eV of the Fermi level the density of states, per eV and atom and averaged over about 0.1 eV, is highest (0.51) at the lower end of that range. Within 1.5 eV of the Fermi level it is lowest (0.000) at +1.10 eV.", "The remaining notes are on the crystal's structure and ground state.", "The ground state's Fermi level lies about 0.4 eV below a gap of about 1.5 eV, with 1 hole between them for every 12 atoms."]}, "run_times": {"this_property": ["Our DFT code, r²SCAN single point with density of states (12 atoms, 294 k-points, 1,690-point k-mesh for the density of states): 19 s on 16 vCPUs (AMD EPYC)."]}}